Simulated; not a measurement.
{"formula": "CsTlSbF5", "space_group": "Cmcm", "property": "band gap", "method": {"name": "HSE06, without phonons or spin–orbit coupling, but for the values that name the coupling", "program": "dft", "known_error": "In our tests on ten halides of Tl or Pb, HSE06 without spin–orbit coupling missed the measured gap by 0.3 eV on average, either way."}, "notes": ["The change that spin–orbit coupling makes to the gap is from HSE06 made self-consistent with it.", "In our tests on five halides of Tl or Pb, HSE06's gap with the coupling was 0.4 to 1.0 eV narrower than the measured one."], "values": {"band_gap_eV": 5.36, "gap_type": "direct", "valence_top_at": "Γ", "conduction_bottom_at": "Γ", "least_direct_gap_eV": 5.36, "band_gap_with_spin_orbit_eV": 5.18, "least_direct_gap_with_spin_orbit_eV": 5.18}, "structure": {"cell": {"a": 6.412, "b": 14.179, "c": 7.207}, "sites": [["Cs", "4c", 0, 0.0586, 0.25], ["Tl", "4c", 0, 0.7485, 0.25], ["Sb", "4c", 0, 0.4035, 0.25], ["F", "4c", 0, 0.2657, 0.25], ["F", "16h", 0.2333, 0.3765, 0.0552]], "relaxed_in": "r²SCAN", "starting_structure": "a calculated one, made by putting other elements into a structure from the Materials Project or the Crystallography Open Database and relaxing it with the learned potential PET-OMat"}, "ground_state": {"method": "r²SCAN", "program": "dft", "energy_above_hull_meV_per_atom": 16, "band_gap_eV": 4.59, "band_gap_with_spin_orbit_eV": 4.39, "magnetic_order": "none"}, "run_times": {"this_property": ["HSE06 single point with band energies (16 atoms, 3×3×3 k-mesh, bands at 6 k-points): 46 s on 16 vCPUs (Intel Xeon).", "HSE06 single point (16 atoms, 3×3×3 k-mesh): 21 s on 16 vCPUs (Intel Xeon).", "HSE06+SOC single point (16 atoms, 3×3×3 k-mesh): 88 s on 16 vCPUs (Intel Xeon).", "Together these used 41 vCPU-minutes."]}}